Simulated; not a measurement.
{"series": "Guests in RhSi, on the Si site", "what_changes": "the guest", "about": "These values are gathered from the members' own records, and the series may have further members that aren't given here. A pair of members is compared in the methods that have both. The methods disagree on it if two put it in opposite orders, each by more than any stated margin, and it's otherwise too close to tell if one is within that margin. Signs are counted likewise. A percentage is null where the mean size is within the margin. Agreement between methods doesn't show that they're right.", "quantities": [{"quantity": "the solution energy from the guest's element, with the replaced atom going to its own pure element, in eV", "methods_and_checks": ["Calculated in the DFT code at 0 K, at r²SCAN's structures, which began from a learned potential's search. The other methods are single points. These solution energies haven't been checked against measurements."], "agreement": {"margin": 0.05, "all methods": {"on_each_pair's_order": {"agree": 690, "disagree": 23, "too_close_to_tell": 28}}, "PBEsol against r²SCAN": {"on_each_pair's_order": {"agree": 697, "disagree": 16, "too_close_to_tell": 28}, "mean_difference": 0.223, "mean_absolute_difference_as_percent_of_the_mean_size": 9.3}, "RPBE against r²SCAN": {"on_each_pair's_order": {"agree": 710, "disagree": 4, "too_close_to_tell": 27}, "mean_difference": -0.0828, "mean_absolute_difference_as_percent_of_the_mean_size": 4.7}, "optB86b-vdW against r²SCAN": {"on_each_pair's_order": {"agree": 702, "disagree": 17, "too_close_to_tell": 22}, "mean_difference": -0.0787, "mean_absolute_difference_as_percent_of_the_mean_size": 5.7}}}, {"quantity": "the migration barrier of the guest and a vacancy as a pair, along the easiest direction, in eV"}, {"quantity": "the activation energy at a fixed concentration of vacancies, in eV"}, {"quantity": "the binding energy of the lowest pair of the guest and a vacancy, positive where they attract, in eV"}]}